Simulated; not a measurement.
{"formula": "Sr2PdAg", "space_group": "P2_1/m", "property": "relaxed structure and formation energy", "method": {"name": "r²SCAN", "program": "dft", "known_error": "On alloys and other crystals with few anions or none in our tests, it missed measured formation enthalpies by 0.05 eV per atom and volumes by 1.5% on average. Its competing phases and elements may have used any of our builds. Put on one zero, their energies agreed within 0.13 meV per atom in nine of ten, but about one magnetic run in fifty ended in another state."}, "notes": ["A learned potential took the relaxation's first steps, and DFT finished it. No distortion of lower symmetry was looked for, except any that an order of spins or orbitals brings, so the crystal may be unstable against one.", "The hull is built from a list of measured and predicted phases of these elements, in the same method. Most of those were relaxed by a learned potential and then loosely by DFT, which in a few left the potential's cell as it was.", "In our tests the cohesive energies of 22 transition metals missed by 0.4 eV per atom on average, and a compound carries its elements' errors in proportion.", "The states at the Fermi level are averaged over about 0.1 eV.", "A label such as Sr1 counts that element's sites, in the structure's order.", "The formation energy is relative to fcc Sr (ferromagnetic in r²SCAN, unlike the real metal; the moments lower that metal by about 8 meV per Sr atom), fcc Pd (ferromagnetic in r²SCAN, unlike the real metal; the moments lower that metal by about 10 meV per Pd atom) and fcc Ag."], "values": {"formation_energy_eV_per_atom": -0.463, "energy_above_hull_meV_per_atom": 0, "cohesive_energy_eV_per_atom": 3.1, "band_gap_eV": 0.0, "states_at_fermi_level_per_eV_per_atom": 0.43, "unenhanced_sommerfeld_coefficient_mJ_per_K2_per_mol_of_atoms": 1.02, "density_g_per_cm3": 5.52, "volume_Å3_per_atom": 29.28, "magnetic_order": "none", "dimensions_of_bonding": 3, "is_polar": false, "nearest_neighbours_Å": {"Pd–Ag": 2.83, "Sr–Pd": 3.23}, "neighbours": {"Sr1": "4 Pd (2 at 3.24, 1 at 3.31 and 1 at 3.41 Å), 3 Ag (1 at 3.26 and 2 at 3.29 Å) and 7 Sr at 4.01 to 4.22 Å", "Sr2": "3 Pd (2 at 3.23 and 1 at 3.26 Å), 4 Ag (1 at 3.24, 2 at 3.30 and 1 at 3.42 Å) and 7 Sr at 3.94 to 4.22 Å", "Pd": "2 Ag at 2.83 Å (109° apart) and 7 Sr at 3.23 to 3.41 Å", "Ag": "2 Pd at 2.83 Å (109° apart) and 7 Sr at 3.24 to 3.42 Å"}, "lowest_mixture_of_other_formulas": [{"formula": "Sr4Pd3Ag", "space_group": "Pmm2", "share_of_atoms": 0.667, "formation_energy_eV_per_atom": -0.534, "structure_is_from": "Alexandria"}, {"formula": "SrAg", "space_group": "Pnma", "share_of_atoms": 0.333, "formation_energy_eV_per_atom": -0.289, "structure_is_from": "the Materials Project"}], "energy_above_that_mixture_meV_per_atom": -10}, "structure": {"cell": {"a": 6.254, "b": 4.618, "c": 8.654, "beta": 110.42}, "sites": [["Sr", "2e", 0.2174, 0.25, 0.4357], ["Sr", "2e", 0.2278, 0.25, 0.9254], ["Pd", "2e", 0.6356, 0.25, 0.285], ["Ag", "2e", 0.6445, 0.25, 0.7841]], "relaxed_in": "r²SCAN", "before_relaxation": {"source": "a calculated one from the Alexandria database", "space_group": "P2_1/m", "cell": {"a": 6.267, "b": 4.68, "c": 8.675, "beta": 110.35}, "sites": [["Sr", "2e", 0.217, 0.25, 0.4357], ["Sr", "2e", 0.2281, 0.25, 0.9255], ["Pd", "2e", 0.6403, 0.25, 0.2859], ["Ag", "2e", 0.6475, 0.25, 0.7849]]}}, "notes_on_the_results": {"notes": ["Learned potentials relaxed some other structures of this formula and put them higher, and DFT didn't calculate them. The nearest is in space group P4/mmm, and is estimated to lie about 65 meV per atom higher.", "The relaxed crystal is itself among the listed phases, one from OQMD.", "No lower state came from starting with parallel spins."]}, "run_times": {"relaxation_and_ground_state": ["The learned potential PET-MAD, first guess at the structure, which DFT may not use (8 atoms): 12 s on 4 vCPUs (Intel Xeon).", "r²SCAN single point, 4 runs (8 atoms): from 17 s (36 k-points, spin-polarised) to 33 s (150 k-points, spin-polarised, light settings) on 4 vCPUs, summing to 1.7 min.", "r²SCAN single point (8 atoms, 378 k-points): 12 s on 16 vCPUs (AMD EPYC).", "r²SCAN relaxation, 2 runs (8 atoms, 4 steps): 10 s (160 k-points) and 15 s (378 k-points) on 16 vCPUs (AMD EPYC).", "r²SCAN single point with band energies (8 atoms, 210 k-points, bands at 272 k-points): 14 s on 16 vCPUs (AMD EPYC).", "Together these used 21 vCPU-minutes."]}}